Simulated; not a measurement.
{"formula": "Ba8CoTi3Si8O32", "space_group": "P4", "property": "relaxed structure and formation energy", "method": {"name": "r²SCAN+U (U = 2.3 eV on Co and 1.4 eV on Ti)", "program": "dft", "known_error": "On oxides and halides with a U in our tests, it missed measured formation enthalpies by 0.03 eV per atom and volumes by 1% on average. Its competing phases and elements may have used any of our builds. Put on one zero, their energies agreed within 0.13 meV per atom in nine of ten, but about one magnetic run in fifty ended in another state."}, "notes": ["A learned potential took the relaxation's first steps, and DFT finished it. No distortion of lower symmetry was looked for, except any that an order of spins or orbitals brings, so the crystal may be unstable against one.", "The hull is built from a list of measured and predicted phases of these elements, in the same method. Most of those were relaxed by a learned potential and then loosely by DFT, which in a few left the potential's cell as it was.", "The energies of the metals with a U, and of O₂, F₂ and Cl₂, each have a shift that is fitted to measured formation enthalpies.", "A label such as Ba1 counts that element's sites, in the structure's order.", "Our list of phases has no other structure of this formula, so none was compared.", "The relaxed crystal is itself among the listed phases, one from the Materials Project.", "In our tests on oxides, the gap in r²SCAN with a U missed measured ones by 0.5 eV on average, and was about as often too wide as too narrow.", "r²SCAN+U can choose the wrong magnetic order, or give one to a crystal that really has none."], "caution": "Some of these results are doubtful; see the notes after them.", "values": {"formation_energy_eV_per_atom": -3.193, "energy_above_hull_meV_per_atom": 20, "band_gap_eV": 1.88, "density_g_per_cm3": 4.44, "volume_Å3_per_atom": 14.66, "magnetic_order": "ferromagnetic", "kind_of_order_is_decided_in_this_method": false, "net_moment_μB_per_formula_unit": 5.0, "dimensions_of_bonding": 3, "is_polar": true, "nearest_neighbours_Å": {"Si–O": 1.59, "Ti–O": 1.69, "Co–O": 1.71, "Ba–O": 2.66}, "neighbours": {"Ba1 and Ba2": "10 O at 2.66 to 3.38 Å [2 more O at 3.91 to 4.01 Å]", "Co": "5 O (1 at 1.71 and 4 at 1.95 Å) [CoO₅ square pyramid]", "Ti1 and Ti2": "5 O (1 at 1.69 and 4 at 1.97 to 1.98 Å) [TiO₅ square pyramid]", "Si1 and Si2": "4 O at 1.59 to 1.67 Å [SiO₄ tetrahedron, angles 104 to 116°]", "O1": "1 Co at 1.71 Å and 4 Ba at 3.38 Å", "O2 and O3": "1 Ti at 1.69 Å and 4 Ba at 3.35 to 3.36 Å", "O4": "1 Si at 1.62 Å, 1 Co at 1.95 Å (Si–O–Co 137°) and 2 Ba at 2.80 and 2.97 Å", "O5, O7 and O10": "1 Si at 1.62 to 1.63 Å, 1 Ti at 1.97 to 1.98 Å (Si–O–Ti 138 to 139°) and 2 Ba at 2.82 to 3.01 Å", "O6 and O8": "1 Si at 1.59 Å and 3 Ba at 2.66 to 2.86 Å", "O9": "2 Si at 1.66 and 1.67 Å (138° apart) and 2 Ba at 2.83 and 2.84 Å"}, "shortest_distances_of_other_pairs_Å": {"Si–Si": 3.11, "Co–Si": 3.33, "Ti–Si": 3.36, "Ba–Si": 3.47, "Ba–Co": 3.93, "Ba–Ti": 3.97}, "lowest_mixture_of_other_formulas": [{"formula": "Ba2TiSi2O8", "space_group": "P4bm", "share_of_atoms": 0.75, "formation_energy_eV_per_atom": -3.351, "structure_is_from": "the Materials Project"}, {"formula": "BaSiO3", "space_group": "C2/c", "share_of_atoms": 0.192, "formation_energy_eV_per_atom": -3.331, "structure_is_from": "the Materials Project"}, {"formula": "Co3O4", "space_group": "Fd-3m", "share_of_atoms": 0.045, "formation_energy_eV_per_atom": -1.309, "structure_is_from": "the Materials Project"}, {"formula": "O2", "share_of_atoms": 0.013}], "energy_above_that_mixture_meV_per_atom": 20}, "structure": {"cell": {"a": 12.072, "c": 5.23}, "sites": [["Ba", "4d", 0.0771, 0.2507, 0], ["Ba", "4d", 0.2496, 0.5774, 0.0014], ["Co", "1a", 0, 0, 0.5539], ["Ti", "1b", 0.5, 0.5, 0.5434], ["Ti", "2c", 0, 0.5, 0.5394], ["Si", "4d", 0.1208, 0.7527, 0.52], ["Si", "4d", 0.2503, 0.378, 0.5189], ["O", "1a", 0, 0, 0.2268], ["O", "1b", 0.5, 0.5, 0.2201], ["O", "2c", 0, 0.5, 0.2157], ["O", "4d", 0.0647, 0.8591, 0.6595], ["O", "4d", 0.0644, 0.6433, 0.6469], ["O", "4d", 0.1223, 0.7542, 0.2156], ["O", "4d", 0.1426, 0.4359, 0.6491], ["O", "4d", 0.2509, 0.3769, 0.2145], ["O", "4d", 0.2497, 0.7508, 0.6336], ["O", "4d", 0.3581, 0.4339, 0.6527]], "relaxed_in": "r²SCAN+U (U = 2.3 eV on Co and 1.4 eV on Ti)", "before_relaxation": {"source": "a calculated one from the Materials Project", "space_group": "P4", "cell": {"a": 12.173, "c": 5.322}, "sites": [["Ba", "4d", 0.077, 0.2504, 0], ["Ba", "4d", 0.2499, 0.5771, 0.0023], ["Co", "1a", 0, 0, 0.5466], ["Ti", "1b", 0.5, 0.5, 0.5422], ["Ti", "2c", 0, 0.5, 0.5423], ["Si", "4d", 0.1209, 0.7516, 0.5188], ["Si", "4d", 0.2499, 0.3781, 0.5189], ["O", "1a", 0, 0, 0.225], ["O", "1b", 0.5, 0.5, 0.2215], ["O", "2c", 0, 0.5, 0.2215], ["O", "4d", 0.0634, 0.8586, 0.6529], ["O", "4d", 0.0644, 0.643, 0.6493], ["O", "4d", 0.1232, 0.7514, 0.2175], ["O", "4d", 0.1423, 0.4356, 0.6503], ["O", "4d", 0.2501, 0.3763, 0.2177], ["O", "4d", 0.2496, 0.7503, 0.6353], ["O", "4d", 0.3576, 0.4355, 0.6503]]}}, "notes_on_the_results": {"notes": ["The lowest orders that were compared lie within 1 meV per magnetic atom of each other, so in this method the crystal would order only below about 10 K, if at all, unless other pairs of spins couple more strongly.", "Through its 10 O, Ba1 shares faces with 5 Ba, edges with 1 Co, 1 Ti and 3 Si, and corners with 2 Ba, 1 Co, 1 Ti and 3 Si. Through its 10 O, Ba2 shares faces with 5 Ba, edges with 2 Ti and 3 Si, and corners with 2 Ba, 2 Ti and 3 Si. Through its 5 O, Co shares edges with 4 Ba, and corners with 4 Ba and 4 Si. Through its 5 O, each Ti shares edges with 4 Ba, and corners with 4 Ba and 4 Si. Through its 4 O, Si1 shares edges with 3 Ba, and corners with 3 Ba, 1 Co, 1 Ti and 1 Si (Si–O–Si 138°). Through its 4 O, Si2 shares edges with 3 Ba, and corners with 3 Ba, 2 Ti and 1 Si (Si–O–Si 138°).", "The formation energy is relative to bcc Ba, Co's fitted energy, Ti's fitted energy, diamond Si and O₂'s fitted energy.", "The magnetic order is undecided, since the lowest states are too close to rank with confidence.", "Occupations of the d shells' natural orbitals, out of 1 for each spin, with U = 2.3 eV on Co and 1.4 eV on Ti: Co, majority 1.00 × 3, 0.99 × 2 and minority 0.48 × 2, 0.38, 0.37, 0.14; Ti1, 0.30, 0.24, 0.22 × 2, 0.12 in both spins; Ti2, 0.30, 0.25, 0.22 × 2, 0.12 in both spins.", "Whether the band gap is direct is left open, since the calculated cell is nearly 2 copies of a smaller one, whose bands it folds together."]}, "run_times": {"relaxation_and_ground_state": ["The learned potential PET-OMat, first guess at the structure, which DFT may not use (52 atoms): 19 s on 4 vCPUs (Intel Xeon).", "r²SCAN+U single point, 14 runs (spin-polarised): from 18 s (52 atoms, 12 k-points) to 1.9 min (104 atoms, 32 k-points) on 16 vCPUs (AMD EPYC), summing to 10 min.", "r²SCAN+U relaxation (52 atoms, 24 k-points, spin-polarised, 7 steps): 62 s on 16 vCPUs (AMD EPYC).", "r²SCAN+U single point (52 atoms, 12 k-points, light settings): 79 s on 4 vCPUs (AMD EPYC).", "r²SCAN+U single point with band energies, 3 runs (52 atoms, 64 k-points, spin-polarised): from 78 s (bands at 17 k-points) to 3.0 min (bands at 70 k-points) on 16 vCPUs (AMD EPYC), summing to 6.1 min.", "Together these used 4.8 vCPU-hours."]}}